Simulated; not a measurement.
{"formula": "Np2H4S", "space_group": "R-3m", "property": "band gap", "method": {"name": "HSE06, without phonons or spin–orbit coupling", "program": "dft", "known_error": "We have no test on such magnets, and in our tests on four magnetic dioxides of actinides HSE06 missed the measured gap by 0.3 eV on average."}, "notes": ["HSE06's band edges were sought on its k-mesh, at points where the ground state's bands lie at or near their edges, and where its own levels pointed to a narrower gap. So a place that symmetry doesn't fix is usually taken from those bands, and is only rough.", "Spin–orbit coupling, which is left out, splits a partly filled f shell, and may change this gap markedly.", "Coordinates of k are in the reciprocal axes of the conventional cell.", "The remaining notes are on the crystal's structure and ground state.", "A partly filled 5f shell has several states in r²SCAN, and a calculation can end in one that is up to 0.1 eV per atom above the lowest, with another gap and another ranking of the magnetic orders.", "The ground state's moments on neptunium are the spins alone, without the orbital moments that spin–orbit coupling brings. The real moments on neptunium, and their order, may be quite different, or they may vanish.", "r²SCAN puts the filled 5f levels of neptunium too high and the empty ones too low, so the real gap may be much wider than r²SCAN's.", "r²SCAN can choose the wrong magnetic order, or give one to a crystal that really has none."], "caution": "Some of these results are doubtful; see the notes after them.", "structure": {"cell": {"a": 3.834, "c": 21.261}, "sites": [["Np", "6c", 0, 0, 0.2445], ["H", "6c", 0, 0, 0.1359], ["H", "6c", 0, 0, 0.4331], ["S", "3a", 0, 0, 0]], "relaxed_in": "r²SCAN", "starting_structure": "a calculated one from the Alexandria database"}, "values": {"band_gap_eV": 1.94, "gap_type": "indirect, but nearly direct", "valence_top_at": "near k = (0, 0.1, 1.1)", "conduction_bottom_at": "Γ", "least_direct_gap_eV": 1.96, "least_direct_gap_at": "Γ", "band_gap_with_spin_orbit_eV": null}, "ground_state": {"method": "r²SCAN", "program": "dft", "energy_above_hull_meV_per_atom": 47, "band_gap_eV": 0.38, "band_gap_with_spin_orbit_eV": 0.31, "magnetic_order": "antiferromagnetic"}, "notes_on_the_results": {"notes": ["HSE06's state is the lower of two that were found with the d or f orbitals filled differently, by 8 meV per atom.", "HSE06 with spin–orbit coupling isn't set up here for magnets. The change that the coupling makes in r²SCAN would leave a gap of 1.87 eV, but what it does to this partly filled shell there needn't hold in HSE06.", "The remaining notes are on the crystal's structure and ground state.", "A distortion to a lower symmetry shifts atoms by up to 0.01 Å, which is averaged out in the structure that is given."]}, "run_times": {"this_property": ["HSE06 single point with band energies, 2 runs (7 atoms, 100 k-points, bands at 4 k-points, spin-polarised): 3.0 to 6.8 min each on 16 vCPUs (Intel Xeon).", "PBEsol+U single point, with its SCF unconverged (7 atoms, 30 k-points, spin-polarised): 24 s on 4 vCPUs (Intel Xeon).", "PBEsol+U single point, 2 runs (7 atoms, 30 k-points, spin-polarised): 12 to 53 s each on 4 vCPUs (Intel Xeon).", "PBEsol+U search for the lowest filling of the orbitals (7 atoms, 30 k-points, spin-polarised, light settings): 73 s on 4 vCPUs (Intel Xeon).", "Together these used 2.8 vCPU-hours."]}}